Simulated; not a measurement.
{"formula": "CaYAgSe3", "space_group": "Cmcm", "property": "refractive index and optical absorption", "method": {"name": "r²SCAN by independent particles, moved to HSE06's gap, without excitons, local fields, phonons or spin–orbit coupling", "program": "dft", "known_error": "In our tests on 54 crystals with direct gaps over 1.2 eV, it missed the refractive index measured below the gap by 3% on average, while Abbe numbers were about a quarter too high, and absorption near the edge was often only half the measured."}, "notes": ["The onsets share the error of HSE06's gap. In our tests on 80 compounds of Cu or Ag, HSE06 missed the measured gap by 0.35 eV on average, and was usually too narrow.", "Coordinates of k are in the reciprocal axes of the conventional cell.", "The remaining notes are on the crystal's structure and ground state.", "r²SCAN puts Cu's and Ag's filled d levels too high, so such a compound's gap is typically 0.6 to 1.1 eV too narrow, and can close."], "caution": "Some of these results are doubtful; see the notes after them.", "values": {"refractive_index_at_long_wavelengths": 2.61, "electronic_permittivity": 6.82, "refractive_index_at_589_nm": 2.84, "refractive_index_at_589_nm_by_polarisation": {"along a": 2.86, "along b": 2.85, "along c": 2.81}, "birefringence_at_long_wavelengths": 0.037, "birefringence_at_589_nm": 0.049, "abbe_number": null, "onset_of_direct_absorption_at_1_per_μm_eV": 2.48, "onset_above_band_gap_eV": 0.38, "onset_of_direct_absorption_at_10_per_μm_eV": 3.3, "direct_absorption_at_589_nm_per_μm": 0, "efficiency_of_an_ideal_solar_cell_0.5_μm_thick_by_direct_absorption_percent": 10.4}, "structure": {"cell": {"a": 4.077, "b": 13.495, "c": 10.726}, "sites": [["Ag", "4c", 0, 0.4777, 0.25], ["Ca", "4c", 0, 0.7607, 0.25], ["Y", "4a", 0, 0, 0], ["Se", "4c", 0, 0.1007, 0.25], ["Se", "8f", 0, 0.3567, 0.0624]], "relaxed_in": "r²SCAN", "starting_structure": "a calculated one from the Alexandria database"}, "ground_state": {"method": "r²SCAN", "program": "dft", "energy_above_hull_meV_per_atom": 61, "magnetic_order": "none"}, "notes_on_the_results": {"notes": ["Every transition is moved up by 0.47 eV, which makes the least direct gap 2.37 eV, as in HSE06. The band gap in HSE06 is 2.11 eV, and without phonons nothing is absorbed between the two.", "The transition across r²SCAN's least direct gap, at a point near k = (0, 0.5, 0), is weak: its Kane energy 2|p|²/m is 0.15 eV, as a mean over polarisations (0.00 along a, 0.00 along b and 0.46 along c). The first transition at that point whose mean Kane energy is 1 eV or more lies 1.12 eV higher.", "Some polarisation reaches 1 per μm at 2.39 eV, and at 2.80 eV all of them do, a spread of 0.41 eV. By axis, it is first reached at 2.46 eV along a, 2.70 eV along b and 2.39 eV along c.", "Up to 9 eV, the mean ε₂, smoothed by 0.1 eV, has peaks of 11 at 4.0 eV and 11 at 4.9 eV.", "The mean index rises by 0.2286 from 656 to 486 nm, for an Abbe number of 8.1, which doesn't count, since the crystal absorbs at or near those wavelengths.", "Sunlight (AM1.5G) offers 12.4 mA/cm² above the band gap of 2.11 eV, of which a film 500 nm thick on a mirror, with no reflection at its front, absorbs 6.3 by direct transitions. With only the radiative loss of a perfect absorber with that gap, a film's efficiency would be 10.4%.", "Spin–orbit coupling, which is left out, narrows the band gap by 0.06 eV, and may move the onsets by as much."]}, "run_times": {"this_property": ["HSE06 single point with band energies (12 atoms, 48 k-points, bands at 2 k-points): 19 s on 16 vCPUs (AMD EPYC).", "r²SCAN single point with independent-particle optics (12 atoms, 81 k-points, 163 bands, k·p interpolation between the k-points): 2.1 min on 4 vCPUs (Intel Xeon).", "r²SCAN single point with independent-particle optics (12 atoms, 81 k-points, 1 k-point for the optics, 42 empty bands): 32 s on 4 vCPUs (Intel Xeon).", "Together these used 15 vCPU-minutes."]}}